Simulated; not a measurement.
{"formula": "EuAl2S4", "space_group": "Cccm", "property": "lattice thermal conductivity", "of": {"temperature_K": 600}, "method": {"name": "the phonons' Boltzmann equation with three-phonon, four-phonon and isotope scattering but none by spins, and wave-like tunnelling between branches, on forces from r²SCAN", "program": "The DFT code, phono3py 4.13 and FourPhonon 1.3, with our own scripts for the force constants", "known_error": "In our test of r²SCAN near 300 K on 44 crystals that are bonded in three dimensions, it lay typically 13% above single crystals' measured values and 50% above polycrystals', and one in ten was off by a factor of 2. None of those was a metal or a magnet, or held hydrogen."}, "notes": ["The crystal is taken as perfectly ordered, and any mixing of its elements on one kind of site, as in a solid solution, would usually lower the conductivity, and greatly if their masses differ widely.", "The conductivity is a mean over directions, for the perfect lattice as it is at 0 K, whether or not that survives to this temperature.", "The force constants were fitted to the forces in 100 randomly displaced supercells, with Born charges found by perturbation theory with PBEsol+U, on the crystal as relaxed in that, with a U of 8.8 eV on Eu.", "The forces are those of the ferromagnetic state that was calculated, at 0 K. Heat that the spins carry is left out, and so is their scattering of phonons. That scattering would lower the lattice's part, above all where the spins are disordered. In our test at 300 K, MnF₂, MnO and MnTe, and NiO and Fe₂O₃ with a U, came out at 0.7 to 1.4 times their measured conductivities, but Cr₂O₃ at 3.4 times.", "The strongest bonds set the cubic forces' share, which says little of a loosely held atom.", "The carriers' medians are weighted by the heat that each mode carries, and that of the free path needn't be the product of the other two. These medians follow whichever modes still carry the heat, so more scattering can raise them.", "The carriers' speed along a direction is only its part that way, and the figures that name no direction are of the mean.", "Branches are counted from the lowest at each wavevector.", "The phonons' mesh has 550 wavevectors, and a listed mode's share of the heat is that of all its equivalent wavevectors together. The modes nearest Γ also stand for the longer waves that the mesh misses, so their shares, and those of the lowest frequencies, depend on the mesh.", "Tunnelling between branches is in the conductivity, and is left out of the shares of the heat and of the medians.", "An element's sites are numbered in the order in which the structure lists them.", "The heat capacity and the diffusivity too are the vibrations' alone.", "Wavevectors q are in the reciprocal axes of the conventional cell.", "The remaining notes are on the crystal's structure and ground state.", "r²SCAN can make the volume of a compound of divalent Eu 5% too small.", "r²SCAN puts europium's filled 4f states too high, so the real gap may be much wider than r²SCAN's.", "r²SCAN can choose the wrong magnetic order, or give one to a crystal that really has none."], "caution": "The crystal's structure or ground state is in some doubt; see the notes after the results.", "values": {"conductivity_W_per_m_K": 2.0, "conductivity_by_axis_W_per_m_K": {"a": 4.0, "b": 1.1, "c": 1.1}, "isotopically_pure_conductivity_W_per_m_K": 2.0, "conductivity_in_100_nm_grains_W_per_m_K": 1.7, "conductivity_by_axis_within_one_100_nm_grain_W_per_m_K": {"a": 3.4, "b": 0.86, "c": 0.83}, "frequency_below_which_heat_is_carried_in_100_nm_grains_cm-1": {"50%": 129, "90%": 281}, "percent_of_heat_by_the_lowest_three_branches_in_100_nm_grains": 31, "lattice_thermal_diffusivity_mm2_per_s": 1.2, "isochoric_heat_capacity_MJ_per_m3_K": 1.72, "heat_carriers": {"median_free_path_nm": 7.2, "median_speed_km_per_s": 2.6, "median_lifetime_ps": 2.4, "percent_of_heat_capacity_that_carries_half_the_heat": 2.4}, "heat_carriers_along_the_best_direction": {"median_speed_km_per_s": 2.9, "median_lifetime_ps": 2.0, "percent_of_heat_capacity_that_carries_half_the_heat": 2.6}, "heat_carriers_along_the_worst_direction": {"median_speed_km_per_s": 1.8, "median_lifetime_ps": 6.9, "percent_of_heat_capacity_that_carries_half_the_heat": 0.37}, "frequency_below_which_heat_is_carried_cm-1": {"50%": 100, "90%": 272}, "percent_of_heat_by_frequency_cm-1": {"0 to 50": 38, "50 to 100": 12, "100 to 150": 14, "150 to 200": 13, "200 to 250": 8, "250 to 300": 8, "300 to 350": 2, "over 350": 5}, "percent_of_heat_by_branch": {"1": 13, "2": 14, "3": 13, "4": 3, "5": 3, "6": 2, "7 to 42": 52}, "modes_that_carry_the_most_heat": [{"branch": 3, "at": "q = (1/11, 0, 0)", "equivalent_wavevectors": 2, "frequency_cm-1": 30, "speed_km_per_s": 5.3, "lifetime_ps": 32, "percent_of_heat": 3.3}, {"branch": 1, "at": "q = (1/11, 0, 0)", "equivalent_wavevectors": 2, "frequency_cm-1": 14, "speed_km_per_s": 2.6, "lifetime_ps": 91, "percent_of_heat": 2.3}, {"branch": 3, "at": "q = (1/11, 0, 1/5)", "equivalent_wavevectors": 4, "frequency_cm-1": 38, "speed_km_per_s": 4.1, "lifetime_ps": 15, "percent_of_heat": 2.0}, {"branch": 2, "at": "q = (0, 0, 1/5)", "equivalent_wavevectors": 2, "frequency_cm-1": 17, "speed_km_per_s": 2.6, "lifetime_ps": 53, "percent_of_heat": 1.8}, {"branch": 3, "at": "q = (1/11, 1/5, 0)", "equivalent_wavevectors": 4, "frequency_cm-1": 39, "speed_km_per_s": 4.4, "lifetime_ps": 12, "percent_of_heat": 1.8}, {"branch": 3, "at": "q = (0, 1/5, 0)", "equivalent_wavevectors": 2, "frequency_cm-1": 27, "speed_km_per_s": 4.2, "lifetime_ps": 15, "percent_of_heat": 1.4}, {"branch": 2, "at": "q = (1/11, 1/5, 1/5)", "equivalent_wavevectors": 8, "frequency_cm-1": 30, "speed_km_per_s": 2.6, "lifetime_ps": 13, "percent_of_heat": 1.3}, {"branch": 3, "at": "q = (0, 0, 1/5)", "equivalent_wavevectors": 2, "frequency_cm-1": 28, "speed_km_per_s": 4.3, "lifetime_ps": 14, "percent_of_heat": 1.3}], "heat_capacity_weighted_anharmonic_linewidth_percent_of_frequency": 3.6, "cubic_forces_at_classical_thermal_displacements_percent_of_harmonic": 23, "four_phonon_percent_of_heat_carrying_phonons_scattering": 15, "tunnelling_percent_of_conductivity": 9}, "structure": {"cell": {"a": 5.941, "b": 10.419, "c": 10.451}, "sites": [["Eu", "4a", 0, 0, 0.25], ["Al", "8l", 0.0011, 0.2611, 0], ["S", "8k", 0.25, 0.25, 0.1635], ["S", "8l", 0.2332, 0.9129, 0]], "relaxed_in": "r²SCAN", "starting_structure": "a calculated one from the Materials Project"}, "ground_state": {"method": "r²SCAN", "program": "dft", "energy_above_hull_meV_per_atom": 0, "magnetic_order": "ferromagnetic", "kind_of_order_is_decided_in_this_method": false}, "notes_on_the_results": {"notes": ["The conductivity would be 18% higher without four-phonon scattering, and unchanged in the relaxation-time approximation.", "Our own correction for the longest sound waves, which phono3py's mesh samples poorly, gives 9% of the conductivity.", "The grains' walls are taken to scatter every phonon. The conductivity in grains includes 0.18 W/(m K) of tunnelling, which was calculated again with the walls' scattering added to the modes' widths. The values by axis within one grain include tunnelling.", "Tunnelling isn't calculated again for the mean values without four-phonon scattering and with one isotope of each element, but is held at 0.18 W/(m K).", "By the fitted force constants, the lowest optical mode at Γ is 49 cm⁻¹, moving the atoms mostly along a, with 96% of its kinetic energy on Eu; and the lowest mode of the waves that double the cell, at q = (0, 0, 1/2), is 37 cm⁻¹, moving the atoms mostly along b, with 53% of its kinetic energy on Eu, 34% on S (17% on S1 and 17% on S2) and 13% on Al. Under 40 cm⁻¹ the fit can be off by tens of cm⁻¹, and can hide a weak instability. A mode can be low because its atoms are heavy, so these shares needn't show which atom is held most loosely.", "A separate calculation of its harmonic spectrum, by frozen waves, found no imaginary mode at its own wavevectors.", "The remaining notes are on the crystal's structure and ground state.", "The magnetic order is undecided, since the lowest states are too close to rank with confidence.", "The gap depends on the order: in r²SCAN and on the same k-points, another state, with opposed spins and no net moment, has a gap that is 0.10 eV wider."]}, "run_times": {"this_property": ["Drawing of randomly displaced supercells: 1 s on 4 vCPUs (AMD EPYC).", "r²SCAN single point, 104 runs (spin-polarised): from 19 s (42 atoms, 9 k-points) to 68 s (70 atoms, 12 k-points) on 16 vCPUs (AMD EPYC), summing to 62 min.", "PBEsol+U single point, 2 runs (14 atoms, spin-polarised): 12 s (32 k-points) and 22 s (120 k-points) on 4 vCPUs (AMD EPYC).", "PBEsol+U relaxation (14 atoms, 32 k-points, spin-polarised, 5 steps): 25 s on 4 vCPUs (AMD EPYC).", "PBEsol+U single point with band energies (14 atoms, 120 k-points, bands at 57 k-points, spin-polarised): 17 s on 16 vCPUs (AMD EPYC).", "PBEsol+U single point with band energies (14 atoms, 120 k-points, bands at 11 k-points, spin-polarised): 26 s on 4 vCPUs (AMD EPYC).", "PBEsol+U DFPT permittivity and Born charges with their ground state (14 atoms, 32 k-points, 32-point k-mesh for the field's response in a reduced basis, 256-point k-mesh for the sum of the electric susceptibility, spin-polarised): 2.5 min on 16 vCPUs (AMD EPYC).", "phono3py and FourPhonon, phonon Boltzmann transport with three-phonon scattering and randomly sampled four-phonon processes, after a fit of force constants to given forces (14 atoms, 550 three-phonon q-points): 5.1 min on 16 vCPUs (AMD EPYC).", "Together these used 19 vCPU-hours."]}}